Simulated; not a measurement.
{"formula": "HgSb4S8", "space_group": "C2/c", "property": "relaxed structure and ground state", "method": {"name": "PBE", "program": "VASP 6.6.1", "in_general": "The crystal is relaxed with density functional theory in VASP, a plane-wave PAW code, using PBE, a GGA functional, with spin. DFT starts from a learned potential's guess (PET-MAD or PET-OMat) where that lies near the starting structure, and from the starting structure too where the guess goes far. A few collinear magnetic orders are tried wherever a moment survives, and the relaxation keeps the starting symmetry unless such an order lowers it. All this is at 0 K, for perfectly ordered crystals, without zero-point energy, spin–orbit coupling, a Hubbard U or long-range dispersion forces. VASP gives the energies, forces and stresses, and our own optimiser moves the atoms and the cell, with the stress corrected for the finite cutoff."}, "structure": {"cell": {"a": 22.559, "b": 3.986, "c": 30.759, "beta": 103.99}, "sites": [["Hg", "4a", 0, 0, 0], ["Hg", "4e", 0, 0.5071, 0.25], ["Sb", "8f", 0.0713, 0.0147, 0.8681], ["Sb", "8f", 0.0712, 0.4901, 0.118], ["Sb", "8f", 0.2164, 0.4724, 0.0423], ["Sb", "8f", 0.2162, 0.0571, 0.7921], ["S", "8f", 0.0385, -0.0017, 0.6712], ["S", "8f", 0.0386, 0.5025, 0.4213], ["S", "8f", 0.0897, -0.0061, 0.5592], ["S", "8f", 0.0897, 0.5052, 0.3092], ["S", "8f", 0.1841, 0.477, 0.229], ["S", "8f", 0.1842, 0.0068, 0.9792], ["S", "8f", 0.2237, 0.0156, 0.6484], ["S", "8f", 0.2233, 0.4932, 0.8985]], "relaxed_in": "PBE", "starting_structure": "a measured one from the Crystallography Open Database", "before_relaxation": {"space_group": "C2/c", "cell": {"a": 21.426, "b": 3.995, "c": 30.154, "beta": 104.26}, "sites": [["Hg", "4a", 0, 0, 0], ["Hg", "4e", 0, 0.4966, 0.25], ["Sb", "8f", 0.0747, 0.062, 0.8695], ["Sb", "8f", 0.0751, 0.4411, 0.1194], ["Sb", "8f", 0.2133, 0.435, 0.0423], ["Sb", "8f", 0.2137, 0.1015, 0.7917], ["S", "8f", 0.0394, 0.0128, 0.6727], ["S", "8f", 0.0387, 0.4879, 0.4226], ["S", "8f", 0.0936, 0.0013, 0.5595], ["S", "8f", 0.0937, 0.4915, 0.3101], ["S", "8f", 0.1814, 0.4673, 0.2278], ["S", "8f", 0.1817, 0.0138, 0.978], ["S", "8f", 0.2224, 0.0226, 0.6487], ["S", "8f", 0.2219, 0.4866, 0.8986]]}}, "values": {"volume_Å3_per_atom": 25.81, "density_g_per_cm3": 4.67, "formation_energy_eV_per_atom": -0.222, "band_gap_eV": 1.14, "least_direct_gap_eV": 1.36, "magnetic_order": "none"}, "measured": ["Measured at an unlisted temperature: a = 21.426 Å, b = 3.995 Å, c = 30.154 Å and β = 104.26° (Borisov et al., Crystallography Reports 55, 224, 2010; COD 9017849). The relaxed volume is 7.3% larger. In the measured cell, the relaxed fractional coordinates put every atom within 0.22 Å of its measured place."], "notes_on_the_results": {"notes": ["Relaxed HgSb₄S₈: space group C2/c, 52 atoms in the primitive cell, 25.81 Å³ per atom, 4.67 g/cm³", "Neighbours: Hg1 and Hg2 have 2 S at 2.37 Å (180° apart) [4 more S at 3.40 to 3.42 Å]. Sb1, Sb2, Sb3 and Sb4 have 5 S at 2.48 to 2.94 Å [more S from 3.49 Å]. S1, S2, S5 and S6 have 3 Sb at 2.48 to 2.86 Å. S3 and S4 have 1 Hg at 2.37 Å and 2 Sb at 2.73 to 2.85 Å. S7 and S8 have 1 S at 2.09 Å and 2 Sb at 2.71 to 2.94 Å. The shortest Sb–Sb distance is 3.76 Å and Hg–Hg 3.99 Å.", "The strongest bonds, judged by their lengths, form layers, and the shortest contact between those is Sb–S at 3.49 Å.", "DFT ends in this structure both from the starting structure and from a learned potential's guess.", "Formation energy: −0.222 eV per atom, from simple cubic Hg (space group Pm-3m, not its usual form), rhombohedral Sb (space group R-3m) and orthorhombic S₈ (space group Fddd).", "Magnetism: no moments survive from a start with parallel spins.", "Band gap (PBE): 1.14 eV, indirect, from a point near k = (0.51, 0.23, 0.03) to a point near k = (0.44, 0, −0.35). The least direct gap is 1.36 eV, at a point near k = (0.22, 0, −0.24). Here k is in the reciprocal axes of the conventional cell."]}, "run_times": {"this_calculation": ["The learned potential PET-MAD, first guess at the structure, which DFT may not use (52 atoms): 16 s on 4 vCPUs (Intel Xeon).", "VASP, PBE single point, 2 runs (52 atoms, 12 k-points, spin-polarised, light settings): 11 to 13 min each on 32 vCPUs.", "The learned potential PET-OMat, finite-difference Hessian to precondition DFT's relaxation, 3 runs (52 atoms): 13 to 16 s each on 4 vCPUs, summing to 45 s.", "VASP, PBE relaxation, 3 runs (52 atoms): from 49 min (12 k-points, 8 steps) to 75 min (20 k-points, 3 steps) on 32 vCPUs, summing to 3.0 h.", "VASP, PBE single point with band energies (52 atoms, 12 k-points, bands at 165 k-points): 4.4 h on 32 vCPUs (Intel Xeon).", "Together these used 247 vCPU-hours."]}}